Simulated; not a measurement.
{"formula": "KY2Ti2O5S2", "space_group": "P4/mmm", "property": "magnetic ground state among collinear orders", "method": {"name": "r²SCAN", "program": "dft", "known_error": "On oxides and halides that come out as metals without a U in our tests, it told rightly whether a magnet has a net moment or is an antiferromagnet in 25 of 44, and gave moments to 32 of 38 that have no magnetic order. Its competing phases and elements may have used one too. Put on one zero, their energies agreed within 0.13 meV per atom in nine of ten, but about one magnetic run in fifty ended in another state."}, "notes": ["The moments are spins alone, and a site's is that within a sphere whose radius is about 0.4 of its atom's shortest bond.", "A label such as O1 counts that element's sites, in the structure's order.", "The polarisation is averaged over about 0.1 eV.", "Without a U, r²SCAN can turn an insulating oxide or halide with moments into a metal.", "r²SCAN can give a metal moments that are too large, or that the real one lacks, and can choose the wrong order."], "caution": "Some of these results are doubtful; see the notes after them.", "structure": {"cell": {"a": 3.704, "c": 14.878}, "sites": [["K", "1a", 0, 0, 0], ["Y", "2g", 0, 0, 0.242], ["Ti", "2h", 0.5, 0.5, 0.3787], ["O", "1d", 0.5, 0.5, 0.5], ["O", "4i", 0, 0.5, 0.3329], ["S", "2h", 0.5, 0.5, 0.1497]], "relaxed_in": "r²SCAN", "starting_structure": "a measured one from the Crystallography Open Database"}, "values": {"magnetic_order": "ferromagnetic", "kind_of_order_is_decided_in_this_method": false, "net_moment_μB_per_formula_unit": 1.0, "magnetisation_T": 0.057, "site_moments_μB": {"Ti": 0.35, "O1": -0.05}, "spin_polarisation_at_fermi_level_percent": 100, "whole_band_gap_of_the_insulating_spin_eV": 2.92, "list_of_orders": [{"order": "spins opposed in none of the Ti–Ti pairs at 3.61 Å, none at 3.70 Å and all at 11.27 Å", "energy_meV_per_magnetic_atom": 0.0}, {"order": "parallel spins", "energy_meV_per_magnetic_atom": 0}, {"order": "spins opposed in none of the Ti–Ti pairs at 3.61 Å, half at 3.70 Å and all at 11.27 Å", "energy_meV_per_magnetic_atom": 35}, {"order": "spins opposed in none of the Ti–Ti pairs at 3.61 Å, half at 3.70 Å and none at 11.27 Å", "energy_meV_per_magnetic_atom": 35}, {"order": "spins opposed in all of the Ti–Ti pairs at 3.61 Å, none at 3.70 Å and all at 11.27 Å", "energy_meV_per_magnetic_atom": 48}]}, "ground_state": {"method": "r²SCAN", "program": "dft", "energy_above_hull_meV_per_atom": 47}, "notes_on_the_results": {"notes": ["By their coarse meshes of k-points, the list's energies can be several meV off.", "The magnetic order is undecided, since the lowest states are too close to rank with confidence. One of them has opposed spins and no net moment, and the values are for another. The pairs that O bridges at over 140° are Ti–O–Ti at 3.61 Å (180°).", "This is the lowest state found from 13 collinear starts. The list's distances and energies, per Ti, are from rougher runs with fewer k-points, on the structure relaxed from parallel spins. With the full k-points, and relaxed only where that promised a gain, the best other state lies within 0.1 meV per Ti of it. The list leaves out further states, from +48 up.", "The Ti ions lie on a symmetry axis and, by a rough count from the net moment, may have their d level partly filled, and no run started from a Jahn–Teller distortion that alternates from ion to ion. So r²SCAN could have missed a gap that needs such a distortion, or an order of the orbitals or charges.", "The ground state's Fermi level lies about 0.5 eV above a gap of about 2.2 eV, with 1 electron between them for every 12 atoms. It is a half-metal, with its gap in the minority spin."]}}